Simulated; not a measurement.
{"material": "amorphous Hf₅₁La₃₇Zr₁₂ oxynitride with 46% N", "nominal_atomic_percent": {"Hf": 20.6, "La": 14.95, "N": 27.42, "O": 32.19, "Zr": 4.85}, "how_its_cells_were_made": "The learned potential PET-MAD-S 1.6 cooled 6 melts of about 100 atoms (starting temperature 4300 to 4500 K) at 94 to 99 K/ps, with its pressure corrected to DFT's, to 45% of their starting temperature, and then to 300 K in a few ps. VASP, in r²SCAN+rVV10 without spin, then relaxed each glass's atoms and volume at 0 K. Springs kept the hot anions from pairing. So fast a quench leaves more disorder than a real glass has, and the composition may really crystallise or unmix.", "cell": "Number 5 of 6. One cell's values scatter about the glass's.", "atoms_in_the_cell": {"Hf": 20, "La": 15, "N": 27, "O": 32, "Zr": 5}, "structure": {"method": "A learned potential's quench, last relaxed in r²SCAN+rVV10 by our DFT code.", "cubic_cell_side_angstrom": 11.283, "positions_angstrom": {"Hf": [[1.72, 5.5, 4.78], [3.73, 5.57, 7.44], [6.76, 6.84, 0.71], [3.56, 2.92, 4.64], [3.42, 8.01, 5.58], [4.08, 8.74, 2.68], [4.82, 3.56, 0.79], [9.25, 5.61, 3.89], [8.52, 4.09, 1.3], [3.09, 0.9, 1.95], [6.76, 4.99, 9.3], [10.84, 10.32, 7.91], [9.15, 10.88, 5.1], [3.84, 7.61, 10.57], [4.54, 2.82, 8.71], [10.19, 6.79, 10.8], [1.17, 7.57, 8.37], [1.54, 1.03, 10.41], [11.0, 8.02, 5.15], [6.79, 3.2, 6.4]], "La": [[6.7, 1.62, 2.99], [5.89, 10.6, 0.44], [9.67, 2.81, 9.57], [3.61, 10.4, 8.44], [5.53, 5.34, 3.52], [1.23, 3.93, 1.97], [5.15, 11.15, 5.31], [9.53, 5.62, 7.38], [10.04, 2.7, 5.03], [1.32, 2.28, 7.26], [1.54, 10.7, 4.87], [8.75, 8.75, 2.5], [10.55, 0.9, 1.84], [7.51, 0.25, 8.01], [6.91, 8.02, 5.93]], "N": [[4.25, 10.77, 3.02], [2.35, 8.79, 9.59], [3.51, 9.9, 6.14], [7.97, 6.25, 2.46], [2.08, 8.37, 3.86], [5.71, 3.49, 10.23], [2.91, 6.31, 9.25], [8.56, 5.17, 10.76], [5.66, 8.44, 1.35], [10.8, 8.83, 9.53], [11.25, 11.1, 11.15], [9.2, 7.11, 5.45], [11.27, 6.33, 3.83], [1.94, 6.58, 6.49], [9.92, 3.89, 2.88], [3.55, 2.87, 2.65], [10.39, 9.63, 4.06], [5.53, 4.44, 7.59], [10.95, 8.29, 1.05], [6.68, 3.55, 1.95], [8.29, 8.04, 10.98], [2.8, 3.83, 8.18], [11.25, 6.01, 9.14], [5.8, 6.7, 10.13], [5.61, 2.73, 4.77], [4.98, 7.79, 4.24], [0.53, 8.91, 6.82]], "O": [[3.04, 1.33, 5.71], [2.7, 10.93, 0.27], [3.39, 1.29, 9.41], [5.1, 5.58, 1.32], [2.47, 5.71, 2.9], [9.56, 0.34, 9.12], [0.7, 2.78, 9.66], [9.01, 10.01, 6.94], [10.9, 0.53, 6.06], [4.97, 1.41, 0.96], [5.64, 1.62, 7.48], [2.92, 4.13, 0.07], [4.75, 7.28, 6.98], [7.4, 10.3, 9.95], [9.23, 2.39, 0.49], [9.02, 1.03, 3.65], [6.26, 9.63, 7.53], [2.71, 8.06, 1.01], [1.44, 1.95, 0.87], [10.63, 3.52, 7.14], [7.39, 10.04, 4.52], [3.71, 4.9, 5.24], [8.51, 10.66, 1.21], [8.05, 1.53, 6.06], [1.19, 0.16, 8.45], [0.44, 5.69, 0.56], [1.34, 3.54, 4.84], [1.37, 0.76, 3.09], [8.06, 3.77, 8.14], [7.61, 6.86, 8.07], [8.18, 4.41, 5.31], [4.98, 9.22, 9.96]], "Zr": [[1.12, 7.27, 2.28], [6.82, 8.32, 9.28], [1.09, 9.37, 11.16], [9.36, 10.03, 10.68], [1.73, 4.74, 9.85]]}}, "density": {"method": "The volume that VASP's r²SCAN+rVV10 gave after the learned potential's quench.", "known_error": "It was 4% from the measured density (root mean square) in 45 oxide glasses and dense films.", "g_per_cm3": 8.09}, "thermal_conductivity": {"method": "Calculated by the harmonic theory of Allen and Feldman, in r²SCAN+rVV10 without spin, by our plane-wave PAW DFT code. That relaxed the cell's atoms again at its volume, to 0.003 eV/Å, and found its force constants by perturbation theory, at 500 eV and Γ. They were interpolated to 4×4×4 wavevectors, with the long-ranged forces of the Born charges. A mode's diffusivity sums its couplings to the others by the heat flux, and we gave that sum's delta function a Gaussian's standard deviation of 0.98 meV, which is four spacings of the lower half of the modes. The modes have Bose–Einstein statistics, and the structure is frozen at every temperature. Anharmonicity, the long free paths of sound waves, any electrons' heat and a film's interfaces are left out.", "known_error": "It usually reads low, and it failed its check on films. For about 55 bulk oxide glasses at room temperature, it gave a median 0.8 of the measured value, and 0.65 to 1.1 for eight in ten. About a quarter of those were measured as diffusivities, which we multiplied by our own heat capacities. For 19 oxide and nitride films the median was 0.8 too, but that range was 0.5 to 1.6, and it predicted the changes between one laboratory's films no better than assuming none. In–Zn and In–Ga–Zn oxides read 0.45 to 0.75, and no oxide of Hf or Zr could be checked. Other temperatures are nearly unchecked, and the cold values can be much lower still, as Si₃N₄'s was at 100 K.", "at_300_k_w_per_m_k": 0.767, "along_x_y_and_z_at_300_k_w_per_m_k": [0.734, 0.762, 0.805], "by_temperature_w_per_m_k": {"100 K": 0.415, "150 K": 0.55, "200 K": 0.648, "250 K": 0.718, "300 K": 0.767, "400 K": 0.827, "500 K": 0.859, "600 K": 0.879}}, "dielectric_response": {"method": "Perturbation theory in r²SCAN+rVV10 by our DFT code, on a shifted 2×2×2 mesh, with the ions' part from the harmonic modes at Γ. One soft mode can dominate that part in a cell.", "known_error": "These weren't themselves checked against measurements. In 356 oxide cells both constants were a median 2% above those of a method in VASP, whose static constant erred by about 25% against measured oxides. That one was 1.6 to 1.8 times too high for five of nine films with much La or Zr, and only 0.4 to 0.6 of the four highest measured constants, those of Nb₂O₅, SrTa₂O₆, LaLuO₃ and a bismuth borate.", "electronic_dielectric_constant": 5.85, "static_dielectric_constant": 30.2, "mean_born_charges_e": {"Hf": 4.61, "La": 4.31, "N": -3.35, "O": -2.81, "Zr": 4.74}}, "run_times": ["r²SCAN+rVV10 relaxation, perturbation theory with a field and Allen–Feldman sums in our DFT code (99 atoms): 723 s on 16 vCPUs (AMD EPYC)."]}